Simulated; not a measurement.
{"step": "CH2N* → CH2* + N*", "face": "HfN(100)", "about": "Part of a network of reactions for the thermal atomic layer deposition of HfN on itself. The slab was cut from the crystal at rev-vdW-DF2's lattice (a = 4.529 Å), and is 6.9 Å thick, with its lowest 50% of atoms held and Hf and N outermost. In rev-vdW-DF2 it had the lowest surface energy of 6 endings with the film's own formula, of 6 low-index faces that aren't polar, each in its smallest cell. In rev-vdW-DF2's tests of this slab with Cl, CO and an adatom, a finer k-mesh than the energies' moved an energy of adsorption by up to 0.02 eV (1.1%), a wider cell (where the site was the same) by 0.01 eV (0.6%), and more held layers by 0.07 eV (3.0%), where the percentages are of those energies' mean size. Its low work function can bring the program's warning of density in the vacuum, but 7.5 Å more vacuum moved the energies of NH₃, NH₂ and Br by at most 0.001 eV (0.1% of their binding). Vibrations are taken on a rigid slab, so by the reduced mass the stretch of a bond to one of its N, other than H's, can be a quarter or more too low.", "method": "Plane-wave PAW DFT in our DFT code. rev-vdW-DF2 made the structures and vibrations, from starts that learned potentials proposed, and r²SCAN+rVV10, optB88-vdW and RPBE are single points on those structures. optB88-vdW is close kin to rev-vdW-DF2, so their agreement shows little, and RPBE has no dispersion, so it binds large fragments too weakly. A star marks what is adsorbed. Each fragment is alone in its cell on a clean face, where a film that grows is crowded and rough. Energies are electronic, with no zero-point energy unless they say so. The slab is Hf40N40, with its lowest 40 atoms held, in a cell of 1.03 nm² by 25 Å, with a dipole correction. Its k-mesh is 2×2 shifted for structures and 3×3 for energies, which are extrapolated from a Gaussian smearing of 0.2 eV. Each energy had a search for lower electronic states. rev-vdW-DF2's also tested for a magnet, and the other methods have spin only where it found one. Wavenumbers are with the slab held still, so by the reduced mass the stretch of a bond to one of its atoms is too low, by up to about half where that atom is much the lighter. Reactants and products are each at their lowest found, and apart, from runs that aren't among those timed here. Atoms count as bonded within 1.22 times the sum of their covalent radii plus 0.1 Å, and hollows of different stacking aren't told apart.", "search": "The learned potential PET-MAD began 18 scans and 40 guesses with the bonds half made, and refined the lowest, which it also tried at 24 other places. Another learned potential climbed from 32 copies of the lowest tops. DFT tried 1 of the lowest paths, and a lower one may exist. Moves between sites and conformers are taken to be faster than the step. One calculator jumped between all these structures, which is the likely cause of any warning on its trajectory's energy.", "known_errors": ["Against 15 barriers of small molecules on Ru, Rh, Ir and NiAl, derived from measurements (three are those of functionals that match molecular beams, one of them RPBE), the mean absolute error was 0.41 eV (46% of the mean size) in rev-vdW-DF2, 0.50 (55%) in r²SCAN+rVV10, 0.35 (39%) in optB88-vdW and 0.16 (18%) in RPBE. On average rev-vdW-DF2 put the 7 from the gas 0.56 eV (77%) too low, the 5 splittings on the surface 0.29 eV (31%) too low and the 3 recombinations 0.28 eV (22%) too high. In rev-vdW-DF2, 29 differences between them of over 0.2 eV (0.87 on average) were 58% off, and 86% had the right sign. So rev-vdW-DF2 missed our pass mark (0.2 eV and 25%, with differences under 50% off and 85% right in sign). RPBE met it. Trends between faces are barely tested. No measured case had a halogen, a precursor or a large ligand, or was on Mo or a silicide.", "A random 162 steps were searched again on PET-MAD alone, about three times as hard and from another seed. In rev-vdW-DF2 its top was over 0.1 eV lower (about 14% of a typical barrier) in 24, and that much higher in 11. Only 10 of the lower ones were converged saddles that lead to the products, and those were at most 0.5 eV lower.", "As a test of the program alone, VASP made r²SCAN+rVV10 single points on the same structures for 1099 steps of smaller fragments without spin. Its barriers differed from our DFT code's by a mean 0.004 eV (0.6% of their mean size), and by at most 0.03."], "outcome": "The top is a saddle that was converged on DFT's forces, with a negative curvature along its mode. DFT relaxations from its two sides gave the structures before and after it. Those could stop at 0.05 eV/Å, so either may be a shelf and no true minimum.", "top_above_the_reactants_eV": {"rev-vdW-DF2": 1.74, "r²SCAN+rVV10": 1.5, "optB88-vdW": 1.61, "RPBE": 1.97, "range": "0.47 eV, 28% of their mean size (0.24 eV without RPBE)"}, "reaction_energy_eV": {"rev-vdW-DF2": 1.16, "r²SCAN+rVV10": 0.64, "optB88-vdW": 0.97, "RPBE": 1.28, "range": "0.64 eV, 63% of their mean size (0.52 eV without RPBE)", "signs": "agree"}, "rates": {"about": "By transition-state theory, at kT/h over the highest in free energy of the top and the two sides, with no tunnelling, diffusion or count of equivalent paths. Where two fragments meet, a constant is per site, and is to be multiplied by both coverages. The adsorbate's atoms vibrate harmonically on a rigid slab, with imaginary modes and those under 50 cm⁻¹ raised to that, which understates the entropy of what is loosely bound.", "°C": [200, 300, 400], "forward": {"rev-vdW-DF2_zero_point_change_to_the_top_eV": -0.06, "rev-vdW-DF2_prefactor_over_the_top_at_300_°C_per_s": "2.2e+11", "log10_rate_constant_per_s": {"rev-vdW-DF2": [-6.6, -3.5, -1.3], "r²SCAN+rVV10": [-4.0, -1.3, 0.6], "optB88-vdW": [-5.2, -2.3, -0.3], "RPBE": [-9.0, -5.5, -3.0], "range": [5.0, 4.2, 3.6], "range_without_RPBE": [2.6, 2.2, 1.9]}}, "backward": {"rev-vdW-DF2_zero_point_change_to_the_top_eV": -0.02, "rev-vdW-DF2_prefactor_over_the_top_at_300_°C_per_s": "8.0e+12", "log10_rate_constant_per_s": {"rev-vdW-DF2": [6.8, 7.9, 8.7], "r²SCAN+rVV10": [3.9, 5.5, 6.6], "optB88-vdW": [6.1, 7.4, 8.2], "RPBE": [5.7, 7.0, 7.9], "range": [2.9, 2.4, 2.1], "range_without_RPBE": [2.9, 2.4, 2.1]}}}, "in_rev-vdW-DF2": {"apart": {"CH2N*": "N to 1 Hf", "CH2*": "C to 2 Hf", "N*": "N to 2 Hf"}, "along_the_path": {"before": {"eV_against_the_top_on_the_structures_mesh": -1.62, "parting_C1–N4_Å": 1.38, "bonded": "C to 1 Hf; N to 2 Hf"}, "top": {"eV_against_the_top_on_the_structures_mesh": 0.0, "parting_C1–N4_Å": 2.3, "bonded": "C to 2 Hf; N to 2 Hf"}, "after": {"eV_against_the_top_on_the_structures_mesh": -0.75, "parting_C1–N4_Å": 3.27, "bonded": "C to 2 Hf; N to 2 Hf"}}, "at_the_top": {"bonds_to_the_slab_Å": {"C1–Hf(s)": [2.29, 2.46], "N4–Hf(s)": [2.01, 2.09]}, "own_bonds_Å": {"C1–H2": 1.11, "C1–H3": 1.1}, "bader_charge_e": -1.82, "bader_charges_e": {"C1": -0.64, "H2": -0.02, "H3": 0.01, "N4": -1.17}, "work_function_eV": {"clean": 2.87, "with_it": 3.54}, "d_band_centre_of_the_bonded_atoms_when_clean_eV": 1.44, "largest_move_of_a_slab_atom_Å": 0.44, "wavenumbers_cm-1": "341i 214 272 386 441 484 577 684 756 1308 2903 2987", "structure_Å": "C1 0.00 0.00 1.97; H2 0.58 0.61 2.69; H3 -0.81 -0.49 2.53; N4 -1.82 1.37 1.63; Hf(s) 0.69 -1.13 0.10; Hf(s) -0.37 1.74 0.28; Hf(s) -3.20 0.85 0.16"}}, "run_times": ["a search for a fragment's poses with the learned potential PET-MAD (84 atoms): 254 s on 16 vCPUs (Intel Xeon).", "a search for a step's saddles with the learned potential PET-MAD (84 atoms): 1,753 s on 16 vCPUs (AMD EPYC).", "rev-vdW-DF2 search for a saddle and its ends in our DFT code, with the learned potential PET-MAD choosing the steps (84 atoms): 878 s on 16 vCPUs (AMD EPYC).", "rev-vdW-DF2 relaxation of a slab in our DFT code (80 atoms): 41 s on 16 vCPUs (AMD EPYC).", "rev-vdW-DF2 single point on a slab in our DFT code, with a search for lower electronic states, 3 runs (80 to 84 atoms): 50 to 1,433 s each on 16 vCPUs (AMD EPYC, Intel Xeon).", "r²SCAN+rVV10 single point on a slab in our DFT code, with a search for lower electronic states, 2 runs (80 to 84 atoms): 185 to 363 s each on 16 vCPUs (AMD EPYC, Intel Xeon).", "optB88-vdW single point on a slab in our DFT code, with a search for lower electronic states, 2 runs (80 to 84 atoms): 68 to 87 s each on 16 vCPUs (AMD EPYC).", "RPBE single point on a slab in our DFT code, with a search for lower electronic states, 2 runs (80 to 84 atoms): 60 to 92 s each on 16 vCPUs (AMD EPYC).", "searches for saddles and their ends with a learned potential, and not DFT (84 atoms): 19 s on one shared H100.", "rev-vdW-DF2 force constants of an adsorbate by finite differences in our DFT code (84 atoms): 1,678 s on 16 vCPUs (Intel Xeon)."]}